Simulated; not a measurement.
{"formula": "RbF", "space_group": "Pm-3m", "property": "relaxed structure and formation energy", "method": {"name": "r²SCAN", "program": "dft", "known_error": "On oxides and halides in our tests, it missed measured formation enthalpies by 0.07 eV per atom and volumes by 1% on average. Its competing phases and elements may have used one too. Put on one zero, their energies agreed within 0.13 meV per atom in nine of ten, but about one magnetic run in fifty ended in another state."}, "notes": ["A learned potential took the relaxation's first steps, and DFT finished it. No distortion of lower symmetry was looked for, except any that an order of spins or orbitals brings, so the crystal may be unstable against one.", "The hull is built from a list of measured and predicted phases of these elements, in the same method. Most of those were relaxed by a learned potential and then loosely by DFT, which in a few left the potential's cell as it was.", "The formation energy is relative to bcc Rb and F₂ molecules.", "A real form can lie above another if it is made at high pressure or temperature. DFT can also misrank two forms, as r²SCAN puts rutile above anatase, and hcp Co above bcc.", "The gap of a halide in r²SCAN is typically 25 to 35% too narrow, by our tests."], "structure": {"cell": {"a": 3.376}, "sites": [["Rb", "1a", 0, 0, 0], ["F", "1b", 0.5, 0.5, 0.5]], "relaxed_in": "r²SCAN", "before_relaxation": {"source": "a calculated one from the Materials Project", "space_group": "Pm-3m", "cell": {"a": 3.37}, "sites": [["Rb", "1a", 0, 0, 0], ["F", "1b", 0.5, 0.5, 0.5]]}}, "values": {"formation_energy_eV_per_atom": -2.819, "energy_above_hull_meV_per_atom": 52, "cohesive_energy_eV_per_atom": 3.63, "band_gap_eV": 7.27, "gap_is_direct": true, "least_direct_gap_eV": 7.27, "density_g_per_cm3": 4.51, "volume_Å3_per_atom": 19.24, "magnetic_order": "none", "dimensions_of_bonding": 3, "is_polar": false, "nearest_neighbours_Å": {"Rb–F": 2.92}, "neighbours": {"Rb": "8 F at 2.92 Å [RbF₈ cube]", "F": "8 Rb at 2.92 Å"}, "shortest_distances_of_other_pairs_Å": {"Rb–Rb": 3.38}, "lowest_mixture_of_other_formulas": [{"formula": "Rb5F6", "space_group": "C2/m", "share_of_atoms": 0.917, "formation_energy_eV_per_atom": -2.556, "structure_is_from": "Alexandria"}, {"formula": "Rb", "share_of_atoms": 0.083}], "energy_above_that_mixture_meV_per_atom": -476}, "measured": ["Measured on RbF (phase not stated): band gap 10.3 eV (single crystal, direct).", "Measured on RbF (NaCl structure, Fm-3m): band gap 10.3 eV.", "Measured on RbF (rock salt, Fm-3m): band gap 10.3 eV (mostly low-temperature values).", "Measured on RbF (NaCl structure, Fm-3m): cohesive energy 3.8 eV per atom.", "Measured on RbF (Fm-3m): cohesive energy 171 kcal/mol.", "Measured on RbF (halite type, Fm-3m): density 3.86 g/cm³.", "Measured on RbF (NaCl structure, Fm-3m): density 3.8665 g/cm³.", "Measured on RbF (Fm-3m): formation enthalpy -558 kJ/mol (298 K, thermochemical tables).", "Measured on RbF (Fm-3m): formation enthalpy -549.3 kJ/mol (298 K).", "Measured on RbF (Fm-3m): volume 22.43 Å³/atom (diffraction)."], "notes_on_the_results": {"notes": ["The crystal lies 52 meV per atom above another structure of this formula, a measured one (COD 9008708) in space group Fm-3m. That structure has a formation energy of −2.870 eV per atom and 22.3 Å³ per atom, and is listed with 2 atoms in its primitive cell. On its own mesh of k-points, that structure's gap is 6.4 eV in r²SCAN.", "The relaxed crystal is itself among the listed phases, one from the Materials Project, and the Materials Project or the COD lists a sample in its space group.", "No moments survive from a start with parallel spins.", "The band gap is direct, at Γ."]}, "run_times": {"relaxation_and_ground_state": ["r²SCAN single point, 2 runs (2 atoms): 5 s (11×11×11 k-mesh) and 6 s (256 k-points, spin-polarised) on 4 vCPUs (AMD EPYC).", "r²SCAN relaxation (2 atoms, 256 k-points, 5 steps): 5 s on 4 vCPUs (AMD EPYC).", "r²SCAN single point with band energies, 2 runs (2 atoms, 256 k-points): 4 s (bands at 68 k-points) and 4 s (bands at 2 k-points) on 4 vCPUs (AMD EPYC).", "Together these used 96 vCPU-seconds."]}}